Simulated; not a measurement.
{"formula": "LaYS2F2", "space_group": "P4mm", "property": "Seebeck coefficient against doping and temperature", "of": {"carriers": "holes"}, "method": {"name": "Boltzmann equation at a constant relaxation time, on HSE06's bands with spin–orbit coupling", "program": "The DFT code and BoltzTraP2 26.3.1", "known_error": "In our only tests with gaps over 1 eV in r²SCAN, on three oxides and TiCoSb, whose gaps reach 2.2 eV, it fell short of all 14 measured coefficients, typically by a third. Our tests had bands that were fitted to HSE06's levels at fewer k-points."}, "notes": ["Each mass is that of one parabolic band with as many holes and the same conductivity or Seebeck coefficient.", "The values without an axis are for grains of all orientations side by side.", "While one sign of carrier conducts, the coefficient depends on how the relaxation time changes with energy, and not on its length. The second set of values has scattering in proportion to the density of states, which in doped crystals missed measurements by more, nearly always falling short, and sometimes had the wrong sign.", "Doping only moves the Fermi level in the static crystal's bands, which is crude at 10²¹ per cm³. Phonon drag and polarons are left out, and whether the crystal can be so doped or so heated isn't calculated.", "The remaining notes are on the crystal's structure and ground state.", "The gap in r²SCAN is typically 20 to 30% too narrow, by our tests."], "values": {"net_doping_per_cm3": [1e+18, 1e+19, 1e+20, 1e+21], "seebeck_coefficient_microvolt_per_K": {"300 K": [512, 319, 157, 66], "600 K": [648, 450, 264, 124], "900 K": [728, 530, 336, 170]}, "seebeck_coefficient_with_scattering_by_density_of_states_microvolt_per_K": {"300 K": [426, 232, 73, 17], "600 K": [542, 345, 161, 48], "900 K": [619, 422, 230, 86]}, "seebeck_coefficient_by_axis_microvolt_per_K": {"a": {"300 K": [510, 317, 154, 62], "600 K": [643, 446, 259, 121], "900 K": [725, 527, 334, 171]}, "c": {"300 K": [545, 353, 200, 94], "600 K": [705, 507, 317, 140], "900 K": [753, 555, 358, 163]}}, "conductivity_over_relaxation_time_1e18_per_ohm_m_s": {"300 K": [0.037, 0.36, 3.2, 21], "600 K": [0.027, 0.27, 2.6, 20], "900 K": [0.022, 0.22, 2.2, 19]}, "conductivity_over_relaxation_time_by_axis_1e18_per_ohm_m_s": {"a": {"300 K": [0.052, 0.51, 4.5, 28], "600 K": [0.038, 0.38, 3.5, 26], "900 K": [0.03, 0.3, 2.9, 25]}, "c": {"300 K": [0.0058, 0.057, 0.57, 7.7], "600 K": [0.0065, 0.065, 0.66, 7.3], "900 K": [0.0065, 0.065, 0.65, 6.4]}}, "fermi_level_below_the_valence_band_top_eV": {"300 K": [-0.08, -0.02, 0.05, 0.2], "600 K": [-0.25, -0.13, 0.0, 0.17], "900 K": [-0.44, -0.26, -0.08, 0.14]}, "conductivity_mass_in_electron_masses": {"300 K": [0.76, 0.78, 0.88, 1.3], "600 K": [1.0, 1.0, 1.1, 1.4], "900 K": [1.3, 1.3, 1.3, 1.5]}, "seebeck_mass_in_electron_masses": {"300 K": [1.2, 1.2, 1.4, 2.3], "600 K": [1.7, 1.7, 1.8, 2.3], "900 K": [2.0, 2.0, 2.1, 2.4]}, "highest_power_factor_over_relaxation_time_1e10_W_per_m_K2_s": {"300 K": 9.2, "600 K": 31, "900 K": 54}, "doping_at_that_power_factor_per_cm3": {"300 K": 1e+21, "600 K": 1e+21, "900 K": 1e+21}, "seebeck_coefficient_at_that_power_factor_microvolt_per_K": {"300 K": 66, "600 K": 124, "900 K": 170}, "with_a_coefficient_of_at_least_100_microvolt_per_K": {"highest_power_factor_over_relaxation_time_1e10_W_per_m_K2_s": {"300 K": 8.6}, "doping_at_that_power_factor_per_cm3": {"300 K": 2e+20}, "seebeck_coefficient_at_that_power_factor_microvolt_per_K": {"300 K": 112}}, "gap_of_these_bands_eV": 2.2}, "structure": {"cell": {"a": 3.919, "c": 6.918}, "sites": [["La", "1a", 0, 0, 0], ["Y", "1b", 0.5, 0.5, 0.4581], ["S", "1a", 0, 0, 0.5713], ["S", "1b", 0.5, 0.5, 0.8659], ["F", "2c", 0.5, 0, 0.2359]], "relaxed_in": "r²SCAN", "starting_structure": "a calculated one from the Open Quantum Materials Database"}, "ground_state": {"method": "r²SCAN", "program": "dft", "energy_above_hull_meV_per_atom": 32, "magnetic_order": "none"}, "notes_on_the_results": {"notes": ["HSE06's levels were calculated at every k-point. A rough fit to them, from r²SCAN's bands, served only to choose the first of those k-points.", "The bands have a gap of 2.20 eV, against a gap of 1.73 eV in r²SCAN with spin–orbit coupling. HSE06 places f bands only roughly, so these results would be unreliable if the narrow f bands of La lay near a band edge, which this calculation doesn't tell.", "Within 0.3 eV of their top, the valence bands have maxima at Γ (one valley), at Γ (one valley, 0.07 eV lower) and at Γ (one valley, 0.25 eV lower).", "The sums count the calculated bands' states within 1.2 eV of the band edges, with BoltzTraP2's limit on the Fermi function's argument (fd._FD_XMAX) set to 60. For the second set, our script finds the mean squared velocity at each energy in bins of 0.005 meV, on up to eight randomly shifted k-meshes.", "BoltzTraP2 interpolated the bands from 127 k-points that symmetry leaves distinct, and misses further points near the edges by about 2 meV. As a check, the sums were repeated with those further points in the interpolation, with other random shifts. That changes the given tables of Seebeck coefficients and conductivities by 2% or less, with a coefficient's size taken as at least 86 μV/K and at most 500.", "The highest power factor is sought among the dopings of 10¹⁷ to 10²¹ per cm³ that give the coefficient the carriers' own sign, and leave the Fermi level within 0.5 eV of the gap. At 300, 600 and 900 K it is still rising at one of those limits. At 300 K its coefficient is under 100 μV/K in size, so the carriers' own conduction of heat would leave a poor thermoelectric."]}, "run_times": {"this_property": ["r²SCAN+SOC single point with band energies, 2 runs (6 atoms, 96 k-points): 12 s (bands at 86 k-points) and 18 s (bands at 50 k-points) on 16 vCPUs (Intel Xeon).", "r²SCAN+SOC single point with band energies, 4 runs (6 atoms, 96 k-points): from 13 s (bands at 12 k-points) to 32 s (bands at 43 k-points) on 4 vCPUs (Intel Xeon), summing to 86 s.", "Gaussian-process model of a hybrid's correction to the bands, 3 runs: 1 to 2 s each on 4 vCPUs (AMD EPYC), summing to 5 s.", "HSE06+SOC single point with band energies, 2 runs (6 atoms, 75 k-points, light settings): 75 s (bands at 20 k-points) and 2.0 min (bands at 27 k-points) on 16 vCPUs (Intel Xeon).", "HSE06+SOC single point with band energies, 2 runs (6 atoms, 75 k-points, light settings): 2.4 min (bands at 5 k-points) and 15 min (bands at 163 k-points) on 16 vCPUs (Intel Xeon).", "BoltzTraP2, band interpolation and Boltzmann transport, 2 runs (6 atoms, 10 bands): 14 s (127 irreducible k-points) and 17 s (151 irreducible k-points) on 4 vCPUs (AMD EPYC).", "BoltzTraP2, band interpolation and search for valleys (6 atoms, 10 bands, 127 irreducible k-points): 5 s on 4 vCPUs (AMD EPYC).", "Together these used 5.7 vCPU-hours."]}}